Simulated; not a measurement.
{"formula": "Rh5Ga2Al", "space_group": "Pbam", "property": "optical response and colour of a metal", "method": {"name": "r²SCAN", "program": "dft", "known_error": "In our tests on 21 metals, its reflectance near 633 nm missed the measured one by 4 percentage points in the median, but by 19 to 28 in copper, TiN and AuAl₂, and in an earlier test by 38 in VN."}, "notes": ["The spectrum is that of independent particles, without local fields or spin–orbit coupling. The free electrons' damping isn't calculated, but taken as 0.1 eV. The transitions between bands are smeared by 0.1 eV, and their lifetimes, which would smooth peaks and dips, are left out.", "A reflectance is a flat surface's at normal incidence, and the colour is that of its mirror reflection in daylight. They and ε are means over polarisations. The film is free-standing and has that mean ε, and the sunlight is AM1.5G. The sphere is far smaller than the wavelength, and a value for a range is a mean over photon energy.", "The lowest plasmon is taken as the first energy at which ε₁ rises through zero with an ε₂ under 2, or under 5 if that zero is sharp. The strongest peak of energy loss can lie far higher. Over 8 eV ε₁ often grazes zero, so the plasmon can be many eV wide, and another zero could have counted. Its energy hasn't been tested against measurement."], "values": {"unscreened_plasma_energy_of_free_electrons_eV": 2.81, "least_unscreened_plasma_energy_over_polarisations_eV": 2.14, "polarisation_of_plasmon_and_onset": "along c", "lowest_plasmon_eV": 19.58, "interband_onset_eV": null, "reflectance_percent": {"450 nm": 60, "550 nm": 63, "633 nm": 62, "650 nm": 62}, "permittivity_at_633_nm": {"ε1": -3.1, "ε2": 29}, "interband_ε2": {"0.5 eV": 76, "0.75 eV": 71, "1 eV": 49, "1.25 eV": 40, "1.5 eV": 34, "2 eV": 29, "3 eV": 13, "5 eV": 6.3}, "plasmonic_quality_−ε1/ε2_at_633_nm": 0.11, "colour_CIELAB": {"L*": 83, "a*": -1, "b*": 2, "C*": 2}, "sunlight_absorbed_by_an_opaque_piece_percent": 37, "daylight_through_a_10_nm_film_percent": 17, "width_of_hyperbolic_range_eV": 0.0, "absorption_of_a_small_sphere_in_water_um2_per_um3": {"400 to 700 nm": 14, "700 to 1350 nm": 3.7}, "mean_interband_ε2_from_800_to_2500_nm": 53}, "structure": {"cell": {"a": 5.222, "b": 10.087, "c": 4.138}, "sites": [["Rh", "2a", 0, 0, 0], ["Rh", "4g", 0.143, 0.2698, 0], ["Rh", "4h", 0.1658, 0.6135, 0.5], ["Ga", "4h", 0.1511, 0.8684, 0.5], ["Al", "2c", 0, 0.5, 0]], "relaxed_in": "r²SCAN", "starting_structure": "a calculated one from the Alexandria database"}, "ground_state": {"method": "r²SCAN", "program": "dft", "energy_above_hull_meV_per_atom": 16, "magnetic_order": "none"}, "notes_on_the_results": {"notes": ["The free electrons' plasma energy is 2.81 eV (2.9 along a, 2.1 along b and 3.3 along c). The plasmon is given for light polarised along c, where the crystal conducts best. That polarisation's ε₁ first rises through zero at 1.27 eV, but with an ε₂ of 31 that is too damped to count as a plasmon. The lowest zero that is sharp, or has little loss, is the plasmon at 19.58 eV.", "For light polarised along c, the ε₂ of the transitions between bands is already over 1 at 0.3 eV, the lowest energy that is looked at, so no onset is given. A clear window, in which it stays under 1 just above the plasmon, is looked for only where the plasmon lies under 5 eV.", "The absorption of a small sphere of it in water has no strong, clear peak between 0.5 and 5 eV, but rises to 60 μm² per μm³ by 5 eV. The sphere's plasmon needs ε₁ near −3.5 and a small ε₂.", "From 0.31 eV to 1.85 eV, ε₁ is negative for one polarisation and positive for another, and that is the widest of several such stretches. But to count as hyperbolic it has to be larger in size than ε₂ in both, and no such range is 0.05 eV wide. Within that stretch it comes nearest at 1.28 eV, where ε is −16 + 48i along a, 14 + 41i along b and 0.27 + 31i along c."]}, "run_times": {"this_property": ["r²SCAN single point with independent-particle optics (16 atoms, 288 k-points, 144-point k-mesh for the optics, 234 bands, k·p interpolation between the k-points): 3.3 min on 4 vCPUs (AMD EPYC)."]}}